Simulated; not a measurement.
{"formula": "Cu2Fe3Sb(PO4)6", "space_group": "P1", "property": "orbital make-up of the electronic states", "method": {"name": "r²SCAN+U (U = 3 eV on Cu and 2.5 eV on Fe), with Löwdin's projections of the states", "program": "our DFT code", "known_error": "In our tests on eleven compounds of Cr to Ni, VASP's U, which acts on other orbitals than our DFT code's, gave the d states 1 to 9 points more of the valence edge, in one made the lowest empty state another band's, and moved the d states' centre up by up to 0.4 eV and the anion's p down by up to 0.6 in the five where those were compared, while another choice of orbitals often changes a share by 10 to 60% of itself."}, "notes": ["Our DFT code projects the states on free atoms' orbitals, made orthogonal by Löwdin's method, and our own script averages over energy, so counts and shares are approximate.", "A shell's centre is the mean energy of the middle 80% of its filled states, over all its element's atoms, and its marks are the means around their 10% and 90% points. Its count includes its share of the bonds, so a formally empty shell has one too.", "What a shell has below the lowest energy that is counted, as in the 2s bands of N, O and F, is left out, so its count can be short.", "Energies are from the valence-band top, and states are counted down to −12 eV, or −17 for Sb 5s. A shell may have gaps between its marks, so its centre is a mean and needn't be a level. Weight in a distant band can pull a mark far out, and the centre too.", "The U lowers the filled states of the shell that it acts on and raises the empty ones, so these figures depend on its size.", "The shares of the highest filled and the lowest empty state are means over any states that are degenerate with them. Those within 0.3 eV can differ, since a flatter band nearby can outweigh that state.", "The rest of the states lies in shells that aren't named, such as most elements' outer s, or in no orbital, as between the atoms. Most metals' empty p shells aren't projected on, so their neighbours' counts and shares take in part of that weight.", "These states are calculated without spin–orbit coupling, which would split Sb 5p.", "The remaining notes are on the crystal's structure and ground state.", "In our tests on ten oxides and oxychlorides of divalent Cu, the gap in r²SCAN with a U missed measured ones by 0.4 eV on average, and was from 1.0 too narrow to 0.4 too wide.", "r²SCAN+U can choose the wrong magnetic order, or give one to a crystal that really has none.", "Where Cu is beyond divalent, the gap and the moments can be false: r²SCAN with a U gave both to LaCuO₃, whose films are paramagnetic metals (Wang et al., arXiv:2504.07369, 2025).", "With a U, an order of the d orbitals can distort a crystal far more than it really does."], "caution": "The crystal's structure or ground state is in some doubt; see the notes after the results.", "structure": {"cell": {"a": 8.324, "b": 8.394, "c": 8.566, "alpha": 92.23, "beta": 118.19, "gamma": 118.44}, "sites": [["Cu", "1a", 0, 0, 0], ["Cu", "1a", 0.0057, 0.4915, 0.5018], ["Fe", "1a", 0.2904, 0.8601, 0.1503], ["Fe", "1a", 0.2941, 0.3599, 0.6532], ["Fe", "1a", 0.7093, 0.1414, 0.8493], ["Sb", "1a", 0.7135, 0.6409, 0.3536], ["P", "1a", 0.2036, 0.9624, 0.7523], ["P", "1a", 0.2075, 0.444, 0.9661], ["P", "1a", 0.4763, 0.7489, 0.5365], ["P", "1a", 0.5211, 0.2521, 0.4682], ["P", "1a", 0.7903, 0.5571, 0.0313], ["P", "1a", 0.7935, 0.0468, 0.2455], ["O", "1a", 0.0209, 0.759, 0.5838], ["O", "1a", 0.0325, 0.2441, 0.9471], ["O", "1a", 0.1648, 0.9438, 0.9113], ["O", "1a", 0.1715, 0.1133, 0.6824], ["O", "1a", 0.1779, 0.4408, 0.776], ["O", "1a", 0.2016, 0.6074, 0.0349], ["O", "1a", 0.2976, 0.582, 0.5525], ["O", "1a", 0.34, 0.1009, 0.2734], ["O", "1a", 0.363, 0.8162, 0.3887], ["O", "1a", 0.4192, 0.9931, 0.8058], ["O", "1a", 0.4256, 0.3339, 0.5299], ["O", "1a", 0.4283, 0.4695, 0.1178], ["O", "1a", 0.5693, 0.0016, 0.1788], ["O", "1a", 0.5733, 0.5278, 0.8925], ["O", "1a", 0.5868, 0.6719, 0.4805], ["O", "1a", 0.6539, 0.1955, 0.6156], ["O", "1a", 0.664, 0.9013, 0.7296], ["O", "1a", 0.7045, 0.4192, 0.4428], ["O", "1a", 0.806, 0.3927, 0.9834], ["O", "1a", 0.8182, 0.8849, 0.3128], ["O", "1a", 0.8327, 0.0527, 0.0869], ["O", "1a", 0.8328, 0.57, 0.2342], ["O", "1a", 0.9686, 0.2386, 0.4118], ["O", "1a", 0.9715, 0.7568, 0.0566]], "relaxed_in": "r²SCAN+U (U = 3 eV on Cu and 2.5 eV on Fe)", "starting_structure": "a calculated one from the Materials Project"}, "values": {"filled_shells": {"Cu 3d": {"electrons_per_atom": 9.2, "centre_eV": -3.72, "lower_mark_eV": -5.8, "upper_mark_eV": -1.9}, "Fe 3d": {"electrons_per_atom": 5.6, "centre_eV": -5.68, "lower_mark_eV": -7.7, "upper_mark_eV": -1.8}, "Sb 5s": {"electrons_per_atom": 0.7, "centre_eV": -10.51, "lower_mark_eV": -11.4, "upper_mark_eV": -4.8}, "Sb 5p": {"electrons_per_atom": 1.1, "centre_eV": -7.23, "lower_mark_eV": -9.5, "upper_mark_eV": -3.3}, "P 3p": {"electrons_per_atom": 1.0, "centre_eV": -5.33, "lower_mark_eV": -7.7, "upper_mark_eV": -2.4}, "O 2p": {"electrons_per_atom": 5.1, "centre_eV": -3.13, "lower_mark_eV": -7.3, "upper_mark_eV": -0.6}}, "shares_within_0.3_eV_of_the_valence_band_top_percent": {"O 2p": 91, "Fe 3d": 4, "Cu 3d": 3, "the rest": 2}, "shares_within_0.3_eV_of_the_conduction_band_bottom_percent": {"Cu 3d": 73, "O 2p": 20, "P 3p": 1, "Fe 3d": 1, "the rest": 5}, "shares_of_the_highest_filled_state_percent": {"O 2p": 83, "Cu 3d": 8, "Fe 3d": 7, "the rest": 2}, "shares_of_the_lowest_empty_state_percent": {"Cu 3d": 74, "O 2p": 18, "P 3p": 1, "Fe 3d": 1, "the rest": 6}, "other_spins_edge_below_the_valence_band_top_eV": 0.02, "other_spins_edge_above_the_conduction_band_bottom_eV": 0.55, "top_and_bottom_have_opposite_spins": true}, "ground_state": {"method": "r²SCAN+U", "program": "our DFT code", "energy_above_hull_meV_per_atom": 40, "magnetic_order": "ferrimagnetic"}, "notes_on_the_results": {"notes": ["The remaining notes are on the crystal's structure and ground state.", "The crystal's relaxation began in space group R3 with 36 atoms in the primitive cell, and didn't keep that symmetry.", "The electrons with a U may settle in several states, and this is the lowest that a search found in this cell."]}, "run_times": {"this_property": ["Our DFT code, r²SCAN+U single point with density of states (36 atoms, 4×4×4 k-mesh, 576-point k-mesh for the density of states, spin-polarised): 19 min on 16 vCPUs (Intel Xeon)."]}}